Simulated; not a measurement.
{"formula": "Na3VOS3", "space_group": "Cmc2_1", "property": "refractive index and optical absorption", "method": {"name": "r²SCAN by independent particles, moved to HSE06's gap, without excitons, local fields, phonons or spin–orbit coupling", "program": "dft", "known_error": "In our tests on 54 crystals with direct gaps over 1.2 eV, it missed the refractive index measured below the gap by 3% on average, while Abbe numbers were about a quarter too high, and absorption near the edge was often only half the measured."}, "notes": ["The onsets share the error of HSE06's gap. In our tests on 25 oxides of early transition metals to which it gave 2 to 4 eV, HSE06 missed the measured gap, mostly an edge of absorption, by 0.4 eV on average, and was usually too wide.", "The remaining notes are on the crystal's structure and ground state.", "In our tests on thirteen oxides of pentavalent V, the gap in r²SCAN was from 13% narrower than the measured one to 30% wider, and more often wider."], "values": {"refractive_index_at_long_wavelengths": 2.12, "electronic_permittivity": 4.51, "refractive_index_at_589_nm": 2.3, "refractive_index_at_589_nm_by_polarisation": {"along a": 2.45, "along b": 2.4, "along c": 2.04}, "birefringence_at_long_wavelengths": 0.274, "birefringence_at_589_nm": 0.409, "abbe_number": 6.6, "onset_of_direct_absorption_at_1_per_μm_eV": 2.97, "onset_above_band_gap_eV": 0.1, "onset_of_direct_absorption_at_10_per_μm_eV": 3.13, "direct_absorption_at_589_nm_per_μm": 0, "efficiency_of_an_ideal_solar_cell_0.5_μm_thick_by_direct_absorption_percent": 4.8}, "structure": {"cell": {"a": 9.652, "b": 11.871, "c": 5.87}, "sites": [["Na", "4a", 0, 0.1186, 0], ["Na", "8b", 0.2065, 0.3794, 0.02], ["V", "4a", 0, 0.2965, 0.419], ["O", "4a", 0, 0.3014, 0.1374], ["S", "4a", 0, 0.1187, 0.5158], ["S", "8b", 0.1895, 0.376, 0.5344]], "relaxed_in": "r²SCAN", "starting_structure": "a measured one from the Crystallography Open Database"}, "ground_state": {"method": "r²SCAN", "program": "dft", "energy_above_hull_meV_per_atom": 0, "magnetic_order": "none"}, "notes_on_the_results": {"notes": ["Every transition is moved up by 0.74 eV, which makes the least direct gap 2.97 eV, as in HSE06. The band gap in HSE06 is 2.87 eV, and without phonons nothing is absorbed between the two.", "The transition across r²SCAN's least direct gap, at Γ, is weak: its Kane energy 2|p|²/m is 0.48 eV, as a mean over polarisations (0.00 along a, 1.4 along b and 0.00 along c). The first transition at that point whose mean Kane energy is 1 eV or more lies 1.79 eV higher.", "Some polarisation reaches 1 per μm at 2.97 eV, and at 3.16 eV all of them do, a spread of 0.19 eV. By axis, it is first reached at 3.05 eV along a, 2.97 eV along b and 3.16 eV along c.", "Up to 10 eV, the mean ε₂, smoothed, has 5 peaks, of which the lowest in energy and the most prominent are 6.3 at 3.3 eV, 4.7 at 5.4 eV, 4.0 at 6.7 eV and 4.2 at 8.4 eV.", "Sunlight (AM1.5G) offers 2.6 mA/cm² above the band gap of 2.87 eV, of which a film 500 nm thick on a mirror, with no reflection at its front, absorbs 2.0 by direct transitions. With only the radiative loss of a perfect absorber with that gap, a film's efficiency would be 4.8%."]}, "run_times": {"this_property": ["HSE06 single point with band energies (16 atoms, 36 k-points, bands at 4 k-points): 23 s on 16 vCPUs (AMD EPYC).", "r²SCAN single point with independent-particle optics, 2 runs (16 atoms, 54 k-points): 31 s (1 k-point for the optics, 37 empty bands) and 7.0 min (74 empty bands) on 4 vCPUs (AMD EPYC).", "Together these used 36 vCPU-minutes."]}}